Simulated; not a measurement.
{"formula": "PrAlH6", "space_group": "R-3m", "property": "Seebeck coefficient against doping and temperature", "of": {"carriers": "holes"}, "method": {"name": "Boltzmann equation at a constant relaxation time, on r²SCAN's bands with spin–orbit coupling", "program": "VASP 6.6.1 and BoltzTraP2 26.3.1", "known_error": "In our only tests with gaps over 1 eV in r²SCAN, on three oxides and TiCoSb, whose gaps reach 2.2 eV, it fell short of all 14 measured coefficients, typically by a third."}, "notes": ["The bands are VASP's, with its own PAW files, since our DFT code can't give spin–orbit coupling with the PAW files that we made to hold 4f in the core. So their gap without the coupling can differ from the ground state's.", "BoltzTraP2 interpolated the bands from 478 k-points that symmetry leaves distinct, and misses further points near the edges by about 1 meV.", "Each mass is that of one parabolic band with as many holes and the same conductivity or Seebeck coefficient.", "The values without an axis are for grains of all orientations side by side.", "While one sign of carrier conducts, the coefficient depends on how the relaxation time changes with energy, and not on its length. The second set of values has scattering in proportion to the density of states, which in doped crystals missed measurements by more, nearly always falling short, and sometimes had the wrong sign.", "Doping only moves the Fermi level in the static crystal's bands, which is crude at 10²¹ per cm³. Phonon drag and polarons are left out, and whether the crystal can be so doped or so heated isn't calculated.", "The remaining notes are on the crystal's structure and ground state.", "Pr is calculated as trivalent, with its 4f electrons held in the core, so their moment and levels are left out. Its PAW file is pslibrary's, regenerated with an added f projector that was set by agreement with VASP.", "The gap in r²SCAN is usually too narrow, but the 4f levels that are left out, above all Pr's and Tb's, can really lie inside a wide gap, and make the real one narrower still."], "caution": "Some of these results are doubtful; see the notes after them.", "values": {"net_doping_per_cm3": [1e+18, 1e+19, 1e+20, 1e+21], "seebeck_coefficient_microvolt_per_K": {"300 K": [590, 392, 202, 69], "600 K": [690, 492, 298, 139], "900 K": [759, 561, 365, 189]}, "seebeck_coefficient_with_scattering_by_density_of_states_microvolt_per_K": {"300 K": [543, 346, 162, 26], "600 K": [628, 430, 236, 68], "900 K": [681, 483, 287, 111]}, "seebeck_coefficient_by_axis_microvolt_per_K": {"a": {"300 K": [591, 393, 203, 65], "600 K": [685, 488, 293, 129], "900 K": [749, 551, 355, 177]}, "c": {"300 K": [587, 390, 200, 78], "600 K": [699, 501, 308, 159], "900 K": [779, 581, 386, 211]}}, "conductivity_over_relaxation_time_1e18_per_ohm_m_s": {"300 K": [0.035, 0.35, 3.5, 32], "600 K": [0.034, 0.34, 3.3, 32], "900 K": [0.032, 0.32, 3.2, 31]}, "conductivity_over_relaxation_time_by_axis_1e18_per_ohm_m_s": {"a": {"300 K": [0.037, 0.37, 3.6, 34], "600 K": [0.035, 0.35, 3.5, 32], "900 K": [0.032, 0.32, 3.2, 30]}, "c": {"300 K": [0.032, 0.32, 3.1, 29], "600 K": [0.031, 0.31, 3.1, 31], "900 K": [0.032, 0.32, 3.2, 33]}}, "fermi_level_below_the_valence_band_top_eV": {"300 K": [-0.11, -0.05, 0.02, 0.16], "600 K": [-0.28, -0.16, -0.04, 0.14], "900 K": [-0.48, -0.3, -0.12, 0.1]}, "conductivity_mass_in_electron_masses": {"300 K": [0.8, 0.8, 0.81, 0.87], "600 K": [0.84, 0.84, 0.84, 0.88], "900 K": [0.88, 0.88, 0.88, 0.91]}, "seebeck_mass_in_electron_masses": {"300 K": [2.1, 2.1, 2.1, 2.4], "600 K": [2.3, 2.3, 2.3, 2.7], "900 K": [2.6, 2.6, 2.6, 2.9]}, "highest_power_factor_over_relaxation_time_1e10_W_per_m_K2_s": {"300 K": 16, "600 K": 61, "900 K": 110}, "doping_at_that_power_factor_per_cm3": {"300 K": 2e+20, "600 K": 1e+21, "900 K": 1e+21}, "seebeck_coefficient_at_that_power_factor_microvolt_per_K": {"300 K": 138, "600 K": 139, "900 K": 189}, "gap_of_these_bands_eV": 2.5}, "structure": {"cell": {"a": 6.474, "c": 6.234}, "sites": [["Pr", "3a", 0, 0, 0], ["Al", "3b", 0, 0, 0.5], ["H", "18h", 0.1186, 0.8814, 0.6747]], "relaxed_in": "r²SCAN", "starting_structure": "a calculated one from the Materials Project"}, "ground_state": {"method": "r²SCAN", "program": "our DFT code", "energy_above_hull_meV_per_atom": 0, "magnetic_order_without_4f_moments": "none"}, "notes_on_the_results": {"notes": ["The bands have a gap of 2.50 eV, against a gap of 2.52 eV without spin–orbit coupling. The 4f electrons of Pr are held in the core. That leaves out their moments, which would scatter the carriers, and their levels, which may lie in the gap and trap them.", "Within 0.3 eV of their top, the valence bands have maxima at the zone-boundary point k = (0.5, 0, 0.5) (3 valleys) and at the zone-boundary point k = (0.5, 0, 0.5) (3 valleys, 0.21 eV lower). Here k is in the reciprocal axes of the conventional cell. Valleys with a barrier of under 15 meV between them count as one.", "The highest power factor is sought among the dopings of 10¹⁷ to 10²¹ per cm³ that give the coefficient the carriers' own sign, and leave the Fermi level within 0.5 eV of the gap. At 600 and 900 K it is still rising at one of those limits."]}, "run_times": {"this_property": ["VASP, r²SCAN single point, 2 runs (8 atoms): 19 s (80 k-points, light settings) and 38 s (7×7×7 k-mesh) on 4 vCPUs (AMD EPYC).", "VASP, r²SCAN single point with band energies (8 atoms, 128 k-points, bands at 140 k-points): 78 s on 4 vCPUs (AMD EPYC).", "VASP, r²SCAN+SOC single point with band energies, 3 runs (8 atoms, 128 k-points): from 6.1 min (bands at 72 k-points) to 16 min (bands at 217 k-points) on 4 vCPUs (AMD EPYC), summing to 37 min.", "BoltzTraP2, band interpolation and Boltzmann transport (8 atoms, 4 bands, 478 irreducible k-points): 8 s on 4 vCPUs (Intel Xeon).", "BoltzTraP2, band interpolation and search for valleys (8 atoms, 4 bands, 478 irreducible k-points): 6 s on 4 vCPUs (Intel Xeon).", "Together these used 2.6 vCPU-hours."]}}